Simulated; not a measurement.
{"formula": "Ca4MgAl3", "space_group": "Pbcm", "property": "plasma frequency and Fermi velocity", "method": {"name": "r²SCAN", "program": "The DFT code and BoltzTraP2 26.3.1", "known_error": "In our tests on 28 metals, its plasma frequencies missed the measured ones by 13% in the median and were mostly too high, most of all in the magnets Fe and FeSn, at 1.7 and 2.6 times the measured."}, "notes": ["BoltzTraP2 interpolated the bands from 342 irreducible k-points. The sums over the Fermi surface are at 300 K, without spin–orbit coupling. The plasma frequency is Drude's, unscreened. All electrons are taken to have one mean free path λ, which isn't calculated. Correlations that make electrons heavier are left out."], "values": {"plasma_frequency_eV": 1.77, "rms_fermi_velocity_1e5_m_per_s": 3.08, "resistivity_times_mean_free_path_1e-16_ohm_m2": 54.4, "lowest_plasma_frequency_eV": 0.82, "highest_plasma_frequency_eV": 2.21, "resistivity_times_mean_free_path_along_best_axis_1e-16_ohm_m2": 37.7, "resistivity_times_mean_free_path_along_worst_axis_1e-16_ohm_m2": 183}, "structure": {"cell": {"a": 6.165, "b": 24.194, "c": 5.866}, "sites": [["Ca", "4d", 0.0823, 0.1428, 0.25], ["Ca", "4d", 0.2419, 0.8761, 0.25], ["Ca", "4d", 0.316, 0.29, 0.25], ["Ca", "4d", 0.4957, 0.5461, 0.25], ["Mg", "4a", 0, 0, 0], ["Al", "4c", 0.8324, 0.25, 0], ["Al", "4d", 0.256, 0.4246, 0.25], ["Al", "4d", 0.4103, 0.6777, 0.25]], "relaxed_in": "r²SCAN", "starting_structure": "a calculated one from the Materials Project"}, "ground_state": {"method": "r²SCAN", "program": "dft", "energy_above_hull_meV_per_atom": 2, "magnetic_order": "none"}, "notes_on_the_results": {"notes": ["The plasma frequency is 2.21 eV along c, 1.97 along a and 0.82 along b, with a root mean square of 1.77.", "The resistivity times λ is 37.7 × 10⁻¹⁶ Ω m² along c, 43.2 along a and 183 along b, with a harmonic mean of 54.4."]}, "run_times": {"this_property": ["r²SCAN single point with band energies, 7 runs (32 atoms, 50 k-points): from 22 s (bands at 30 k-points) to 1.7 min (bands at 320 k-points) on 16 vCPUs (AMD EPYC), summing to 7.7 min.", "BoltzTraP2, band interpolation and Boltzmann transport, 4 runs (32 atoms): from 2 s (12 bands, 30 irreducible k-points) to 4 s (13 bands, 342 irreducible k-points) on 4 vCPUs (Intel Xeon), summing to 12 s.", "Together these used 2.1 vCPU-hours."]}}